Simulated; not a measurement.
{"material": "Si₀.₈₇₅Ge₀.₁₂₅/Si₀.₇₅Ge₀.₂₅ on Si₀.₇₅Ge₀.₂₅(001)", "family": "junctions of silicon, germanium and tin", "design": {"substrate": "Si0.75Ge0.25", "face": "001", "first": "Si0.875Ge0.125", "second": "Si0.75Ge0.25"}, "junction": "Si₀.₈₇₅Ge₀.₁₂₅/Si₀.₇₅Ge₀.₂₅ on Si₀.₇₅Ge₀.₂₅(001)", "substrate": "Si0.75Ge0.25", "face": "001", "method": "VASP. Each layer is strained to the substrate's lattice and relaxed in r²SCAN+rVV10. Its band edges are HSE06's, plus the shift that spin–orbit coupling gives the valence edge in r²SCAN. A superlattice of the two, relaxed in r²SCAN, lines them up. An alloy's conduction edge is the centre of its lowest unfolded valley. Its valence edge comes from the centre of its cell's three top levels, split again by the standard three-band formula, with its parents' calculated splitting under this strain and the cell's own strength of spin–orbit coupling.", "check_against_measurements": {"summary": "Against 19 measured junctions on (001), the barrier for holes missed by 0.10 eV on average, which passed narrowly. Most were measured by only one laboratory each, 17 have pure silicon as one side, and only three differ in tin, by up to 10%. The four barriers for electrons all join silicon to alloys with at most 35% germanium, so those in germanium-rich or tin alloys are unchecked, as are junctions of germanium with its tin alloys, the (110) face and the gaps.", "properties": {"barrier for holes": {"bar": "met", "least_change_taken_as_resolved": "0.2 eV"}, "barrier for electrons": {"bar": "missed, with only four measured junctions against the six needed, though those were 0.05 eV off on average", "least_change_taken_as_resolved": "0.2 eV"}}}, "limits": "The atoms are at rest and the interfaces abrupt. Each layer is taken as coherent and uniform, whether or not it could be grown so. This method's gaps are mostly too small, by up to about 0.3 eV in cubic III–V compounds, 0.5 in cubic II–VI ones and 0.9 in ZnO, so it can close a narrow gap that is really open. Against the centre of the top levels in cells of 256 atoms, in r²SCAN without spin–orbit coupling, an alloy's valence edge was mostly within 0.04 eV, but up to 0.12 too low in alloys of very unlike anions, whose highest, partly localised level lay up to 0.18 above it. The small cell also mixes the valleys, so the conduction edge can lie 0.3 eV above the cell's lowest level, and is then uncertain by about 0.1.", "definition": "A barrier is the step in energy that a carrier meets in passing from the first layer into the second, as the mean of the superlattice's two interfaces. For electrons it is the second layer's conduction edge less the first's, and for holes the first layer's valence edge less the second's.", "barriers_eV": {"HSE06": {"electrons": 0.103, "holes": -0.055}, "HSE06 with spin–orbit coupling": {"electrons": 0.103, "holes": -0.08}}, "alignment_as_calculated": "of type II, with electrons in the first layer and holes in the second, whose edges lie 0.92 eV apart, though its smaller barrier is near enough to zero for the method's error to change the type", "first_layer": {"material": "Si0.875Ge0.125", "cell": "one special quasirandom structure of 32 atoms", "unstrained_a_by_Vegards_law_A": 5.459, "mean_strain_in_plane_percent": 0.49, "strain_along_growth_axis_percent": -0.5, "mean_tensile_stress_in_plane_GPa": 1.0, "mean_bond_lengths_A": {"Ge–Ge": 2.432, "Si–Ge": 2.392, "Si–Si": 2.36}, "band_gap_eV": {"HSE06": 1.011, "HSE06 with spin–orbit coupling": 0.997}, "HSE06_valleys_above_conduction_edge_eV": {"Δ": [0.09, 0.1, 0.0], "X": [0.19, 0.22, 0.1], "L": [0.96, 0.95, 0.96, 0.95], "Γ": [2.16]}, "splitting_of_top_two_valence_bands_from_its_parents_under_this_strain_eV": 0.05, "small_cells_own_highest_level_above_the_valence_edge_eV": 0.004, "structure_before_relaxing": {"cell_A": [[7.758, 0.0, 0.0], [0.0, 7.758, 0.0], [0.0, 0.0, 10.867]], "symbols": ["Si", "Si", "Si", "Si", "Si", "Si", "Si", "Si", "Si", "Si", "Si", "Si", "Si", "Si", "Si", "Si", "Si", "Si", "Si", "Ge", "Si", "Ge", "Si", "Ge", "Si", "Si", "Si", "Si", "Si", "Si", "Ge", "Si"], "positions_A": [[0.0, 0.0, 0.679], [1.94, 0.0, 2.038], [1.94, 1.94, 3.396], [0.0, 1.94, 4.755], [0.0, 0.0, 6.113], [1.94, 0.0, 7.471], [1.94, 1.94, 8.83], [0.0, 1.94, 10.188], [0.0, 3.879, 0.679], [1.94, 3.879, 2.038], [1.94, 5.819, 3.396], [0.0, 5.819, 4.755], [0.0, 3.879, 6.113], [1.94, 3.879, 7.471], [1.94, 5.819, 8.83], [0.0, 5.819, 10.188], [3.879, 0.0, 0.679], [5.819, 0.0, 2.038], [5.819, 1.94, 3.396], [3.879, 1.94, 4.755], [3.879, 0.0, 6.113], [5.819, 0.0, 7.471], [5.819, 1.94, 8.83], [3.879, 1.94, 10.188], [3.879, 3.879, 0.679], [5.819, 3.879, 2.038], [5.819, 5.819, 3.396], [3.879, 5.819, 4.755], [3.879, 3.879, 6.113], [5.819, 3.879, 7.471], [5.819, 5.819, 8.83], [3.879, 5.819, 10.188]]}, "structure_after_relaxing": {"cell_A": [[7.758, 0.0, 0.0], [0.0, 7.758, 0.0], [0.0, 0.0, 10.864]], "symbols": ["Si", "Si", "Si", "Si", "Si", "Si", "Si", "Si", "Si", "Si", "Si", "Si", "Si", "Si", "Si", "Si", "Si", "Si", "Si", "Ge", "Si", "Ge", "Si", "Ge", "Si", "Si", "Si", "Si", "Si", "Si", "Ge", "Si"], "positions_A": [[0.004, -0.0, 0.677], [1.932, -0.004, 2.042], [1.916, 1.943, 3.37], [0.007, 1.943, 4.741], [0.028, -0.001, 6.08], [1.932, -0.007, 7.469], [1.916, 1.94, 8.806], [0.004, 1.944, 10.187], [0.007, 3.88, 0.683], [1.932, 3.883, 2.042], [1.935, 5.815, 3.396], [0.004, 5.815, 4.748], [0.004, 3.879, 6.101], [1.933, 3.886, 7.47], [1.935, 5.818, 8.833], [0.028, 5.816, 10.209], [3.875, -0.02, 0.704], [5.826, -0.007, 2.037], [5.843, 1.939, 3.374], [3.872, 1.943, 4.742], [3.851, -0.021, 6.106], [5.826, 0.018, 7.447], [5.843, 1.964, 8.826], [3.876, 1.944, 10.189], [3.872, 3.9, 0.709], [5.826, 3.887, 2.037], [5.823, 5.819, 3.401], [3.875, 5.815, 4.75], [3.875, 3.898, 6.127], [5.826, 3.862, 7.45], [5.822, 5.793, 8.855], [3.851, 5.816, 10.212]]}}, "second_layer": {"material": "Si0.75Ge0.25", "cell": "one special quasirandom structure of 32 atoms", "unstrained_a_by_Vegards_law_A": 5.486, "mean_strain_in_plane_percent": 0.0, "strain_along_growth_axis_percent": -0.18, "mean_tensile_stress_in_plane_GPa": 0.2, "mean_bond_lengths_A": {"Ge–Ge": 2.429, "Si–Ge": 2.39, "Si–Si": 2.358}, "band_gap_eV": {"HSE06": 1.059, "HSE06 with spin–orbit coupling": 1.02}, "HSE06_valleys_above_conduction_edge_eV": {"Δ": [0.03, 0.04, 0.0], "X": [0.12, 0.16, 0.09], "L": [0.78, 0.79, 0.78, 0.79], "Γ": [2.09]}, "splitting_of_top_two_valence_bands_from_its_parents_under_this_strain_eV": 0.0, "small_cells_own_highest_level_above_the_valence_edge_eV": 0.005, "structure_before_relaxing": {"cell_A": [[7.758, 0.0, 0.0], [0.0, 7.758, 0.0], [0.0, 0.0, 10.972]], "symbols": ["Si", "Si", "Si", "Ge", "Ge", "Si", "Si", "Si", "Si", "Si", "Si", "Si", "Ge", "Si", "Ge", "Si", "Si", "Si", "Si", "Si", "Ge", "Si", "Si", "Si", "Si", "Ge", "Ge", "Si", "Si", "Ge", "Si", "Si"], "positions_A": [[0.0, 0.0, 0.686], [1.94, 0.0, 2.057], [1.94, 1.94, 3.429], [0.0, 1.94, 4.8], [0.0, 0.0, 6.172], [1.94, 0.0, 7.543], [1.94, 1.94, 8.915], [0.0, 1.94, 10.286], [0.0, 3.879, 0.686], [1.94, 3.879, 2.057], [1.94, 5.819, 3.429], [0.0, 5.819, 4.8], [0.0, 3.879, 6.172], [1.94, 3.879, 7.543], [1.94, 5.819, 8.915], [0.0, 5.819, 10.286], [3.879, 0.0, 0.686], [5.819, 0.0, 2.057], [5.819, 1.94, 3.429], [3.879, 1.94, 4.8], [3.879, 0.0, 6.172], [5.819, 0.0, 7.543], [5.819, 1.94, 8.915], [3.879, 1.94, 10.286], [3.879, 3.879, 0.686], [5.819, 3.879, 2.057], [5.819, 5.819, 3.429], [3.879, 5.819, 4.8], [3.879, 3.879, 6.172], [5.819, 3.879, 7.543], [5.819, 5.819, 8.915], [3.879, 5.819, 10.286]]}, "structure_after_relaxing": {"cell_A": [[7.758, 0.0, 0.0], [0.0, 7.758, 0.0], [0.0, 0.0, 10.953]], "symbols": ["Si", "Si", "Si", "Ge", "Ge", "Si", "Si", "Si", "Si", "Si", "Si", "Si", "Ge", "Si", "Ge", "Si", "Si", "Si", "Si", "Si", "Ge", "Si", "Si", "Si", "Si", "Ge", "Ge", "Si", "Si", "Ge", "Si", "Si"], "positions_A": [[0.004, 0.008, 0.691], [1.947, -0.003, 2.044], [1.967, 1.939, 3.381], [0.002, 1.931, 4.744], [0.004, -0.018, 6.189], [1.944, 0.024, 7.559], [1.944, 1.939, 8.907], [0.011, 1.937, 10.267], [0.024, 3.873, 0.664], [1.943, 3.882, 2.037], [1.944, 5.82, 3.403], [0.031, 5.826, 4.774], [0.025, 3.896, 6.16], [1.967, 3.855, 7.538], [1.947, 5.819, 8.914], [-0.016, 5.822, 10.293], [3.875, 0.003, 0.685], [5.811, 0.023, 2.03], [5.79, 1.919, 3.407], [3.874, 1.955, 4.767], [3.875, 0.006, 6.167], [5.814, -0.003, 7.576], [5.816, 1.92, 8.933], [3.87, 1.933, 10.272], [3.856, 3.877, 0.659], [5.816, 3.854, 2.023], [5.815, 5.84, 3.431], [3.848, 5.802, 4.793], [3.855, 3.872, 6.14], [5.789, 3.883, 7.554], [5.812, 5.839, 8.94], [3.896, 5.826, 10.298]]}}, "superlattice_before_relaxing": {"cell_A": [[7.758, 0.0, 0.0], [0.0, 7.758, 0.0], [0.0, 0.0, 32.725]], "symbols": ["Si", "Si", "Si", "Si", "Si", "Si", "Si", "Si", "Si", "Si", "Si", "Si", "Si", "Si", "Si", "Si", "Si", "Si", "Si", "Ge", "Si", "Ge", "Si", "Ge", "Si", "Si", "Si", "Si", "Si", "Si", "Ge", "Si", "Si", "Si", "Si", "Si", "Si", "Si", "Si", "Si", "Si", "Si", "Si", "Ge", "Si", "Si", "Si", "Si", "Si", "Si", "Si", "Ge", "Ge", "Si", "Si", "Si", "Si", "Si", "Si", "Si", "Ge", "Si", "Ge", "Si", "Si", "Si", "Si", "Si", "Ge", "Si", "Si", "Si", "Si", "Ge", "Ge", "Si", "Si", "Ge", "Si", "Si", "Si", "Si", "Si", "Ge", "Si", "Si", "Si", "Si", "Si", "Si", "Si", "Si", "Si", "Ge", "Ge", "Si"], "positions_A": [[0.004, 7.758, 0.677], [1.932, 7.755, 2.042], [1.916, 1.943, 3.37], [0.007, 1.943, 4.741], [0.028, 7.758, 6.08], [1.932, 7.752, 7.469], [1.916, 1.94, 8.806], [0.004, 1.944, 10.187], [0.007, 3.88, 0.683], [1.932, 3.883, 2.042], [1.935, 5.815, 3.396], [0.004, 5.815, 4.748], [0.004, 3.879, 6.101], [1.933, 3.886, 7.47], [1.935, 5.818, 8.833], [0.028, 5.816, 10.209], [3.875, 7.739, 0.704], [5.826, 7.751, 2.037], [5.843, 1.939, 3.374], [3.872, 1.943, 4.742], [3.851, 7.738, 6.106], [5.826, 0.018, 7.447], [5.843, 1.964, 8.826], [3.876, 1.944, 10.189], [3.872, 3.9, 0.709], [5.826, 3.887, 2.037], [5.823, 5.819, 3.401], [3.875, 5.815, 4.75], [3.875, 3.898, 6.127], [5.826, 3.862, 7.45], [5.822, 5.793, 8.855], [3.851, 5.816, 10.212], [0.004, 7.758, 11.541], [1.932, 7.755, 12.906], [1.916, 1.943, 14.233], [0.007, 1.943, 15.605], [0.007, 3.88, 11.547], [1.932, 3.883, 12.906], [1.935, 5.815, 14.26], [0.004, 5.815, 15.612], [3.875, 7.739, 11.568], [5.826, 7.751, 12.9], [5.843, 1.939, 14.238], [3.872, 1.943, 15.606], [3.872, 3.9, 11.573], [5.826, 3.887, 12.901], [5.823, 5.819, 14.265], [3.875, 5.815, 15.614], [0.004, 0.008, 16.986], [1.947, 7.756, 18.339], [1.967, 1.939, 19.677], [0.002, 1.931, 21.04], [0.004, 7.74, 22.485], [1.944, 0.024, 23.855], [1.944, 1.939, 25.203], [0.011, 1.937, 26.563], [0.024, 3.873, 16.96], [1.943, 3.882, 18.333], [1.944, 5.82, 19.699], [0.031, 5.826, 21.07], [0.025, 3.896, 22.456], [1.967, 3.855, 23.833], [1.947, 5.819, 25.209], [7.742, 5.822, 26.589], [3.875, 0.003, 16.981], [5.811, 0.023, 18.326], [5.79, 1.919, 19.702], [3.874, 1.955, 21.062], [3.875, 0.006, 22.463], [5.814, 7.755, 23.871], [5.816, 1.92, 25.229], [3.87, 1.933, 26.568], [3.856, 3.877, 16.955], [5.816, 3.854, 18.318], [5.815, 5.84, 19.727], [3.848, 5.802, 21.089], [3.855, 3.872, 22.435], [5.789, 3.883, 23.85], [5.812, 5.839, 25.236], [3.896, 5.826, 26.594], [0.004, 0.008, 27.939], [1.947, 7.756, 29.292], [1.967, 1.939, 30.629], [0.002, 1.931, 31.993], [0.024, 3.873, 27.913], [1.943, 3.882, 29.285], [1.944, 5.82, 30.651], [0.031, 5.826, 32.022], [3.875, 0.003, 27.933], [5.811, 0.023, 29.279], [5.79, 1.919, 30.655], [3.874, 1.955, 32.015], [3.856, 3.877, 27.908], [5.816, 3.854, 29.271], [5.815, 5.84, 30.679], [3.848, 5.802, 32.042]]}, "superlattice_after_relaxing": {"cell_A": [[7.758, 0.0, 0.0], [0.0, 7.758, 0.0], [0.0, 0.0, 32.725]], "symbols": ["Si", "Si", "Si", "Si", "Si", "Si", "Si", "Si", "Si", "Si", "Si", "Si", "Si", "Si", "Si", "Si", "Si", "Si", "Si", "Ge", "Si", "Ge", "Si", "Ge", "Si", "Si", "Si", "Si", "Si", "Si", "Ge", "Si", "Si", "Si", "Si", "Si", "Si", "Si", "Si", "Si", "Si", "Si", "Si", "Ge", "Si", "Si", "Si", "Si", "Si", "Si", "Si", "Ge", "Ge", "Si", "Si", "Si", "Si", "Si", "Si", "Si", "Ge", "Si", "Ge", "Si", "Si", "Si", "Si", "Si", "Ge", "Si", "Si", "Si", "Si", "Ge", "Ge", "Si", "Si", "Ge", "Si", "Si", "Si", "Si", "Si", "Ge", "Si", "Si", "Si", "Si", "Si", "Si", "Si", "Si", "Si", "Ge", "Ge", "Si"], "positions_A": [[0.011, 7.729, 0.69], [1.941, 7.752, 2.038], [1.916, 1.947, 3.353], [0.007, 1.944, 4.726], [0.029, 7.755, 6.064], [1.931, 7.752, 7.459], [1.915, 1.94, 8.798], [0.005, 1.945, 10.181], [0.002, 3.907, 0.678], [1.941, 3.884, 2.015], [1.947, 5.809, 3.384], [0.004, 5.813, 4.726], [0.004, 3.88, 6.087], [1.932, 3.885, 7.46], [1.935, 5.818, 8.825], [0.028, 5.814, 10.204], [3.869, 7.76, 0.674], [5.818, 7.749, 2.021], [5.843, 1.939, 3.358], [3.873, 1.944, 4.728], [3.851, 7.739, 6.096], [5.827, 0.018, 7.438], [5.844, 1.965, 8.819], [3.875, 1.945, 10.185], [3.878, 3.876, 0.661], [5.818, 3.887, 2.02], [5.812, 5.818, 3.388], [3.876, 5.812, 4.747], [3.876, 3.896, 6.119], [5.827, 3.861, 7.44], [5.822, 5.791, 8.847], [3.85, 5.814, 10.207], [0.001, 7.759, 11.532], [1.93, 7.756, 12.892], [1.914, 1.931, 14.234], [0.006, 1.933, 15.61], [0.01, 3.88, 11.545], [1.929, 3.883, 12.916], [1.929, 5.829, 14.258], [0.003, 5.827, 15.625], [3.878, 7.738, 11.562], [5.828, 7.752, 12.897], [5.844, 1.94, 14.237], [3.873, 1.936, 15.605], [3.869, 3.9, 11.576], [5.829, 3.887, 12.899], [5.829, 5.82, 14.263], [3.875, 5.825, 15.598], [0.001, 0.005, 16.984], [1.947, 7.751, 18.336], [1.97, 1.938, 19.672], [0.001, 1.931, 21.034], [0.003, 7.743, 22.492], [1.945, 0.026, 23.864], [1.945, 1.94, 25.214], [0.011, 1.938, 26.573], [0.029, 3.876, 16.952], [1.941, 3.888, 18.336], [1.94, 5.822, 19.705], [0.032, 5.827, 21.081], [0.025, 3.893, 22.462], [1.969, 3.853, 23.841], [1.948, 5.818, 25.219], [7.742, 5.821, 26.601], [3.877, -0.028, 16.981], [5.81, 0.013, 18.325], [5.785, 1.921, 19.69], [3.875, 1.956, 21.061], [3.876, 0.008, 22.468], [5.813, 7.757, 23.883], [5.815, 1.92, 25.242], [3.869, 1.933, 26.582], [3.85, 3.909, 16.959], [5.817, 3.866, 18.311], [5.818, 5.84, 19.737], [3.846, 5.802, 21.094], [3.854, 3.871, 22.439], [5.787, 3.882, 23.859], [5.811, 5.839, 25.248], [3.896, 5.827, 26.609], [0.006, 0.009, 27.946], [1.942, 7.757, 29.308], [1.963, 1.94, 30.649], [0.006, 1.934, 32.037], [0.024, 3.872, 27.927], [1.944, 3.881, 29.301], [1.942, 5.818, 30.666], [0.028, 5.823, 32.043], [3.873, 0.006, 27.951], [5.817, 0.027, 29.286], [5.796, 1.912, 30.677], [3.873, 1.933, 32.033], [3.856, 3.875, 27.923], [5.815, 3.85, 29.289], [5.818, 5.847, 30.685], [3.852, 5.823, 32.051]]}, "run_times": ["r²SCAN+rVV10 relaxation of a strained layer in VASP, 2 runs (32 atoms): 806 to 1,095 s each on 16 vCPUs (AMD EPYC, Intel Xeon).", "r²SCAN and HSE06 levels of a strained layer in VASP, 2 runs (32 atoms): 477 to 1,542 s each on 16 vCPUs (AMD EPYC).", "r²SCAN levels of a strained layer, without and with spin–orbit coupling, in VASP, 2 runs (32 atoms): 188 to 342 s each on 16 vCPUs (AMD EPYC, Intel Xeon).", "r²SCAN relaxation of the superlattice in VASP (96 atoms): 543 s on 60 vCPUs (AMD EPYC)."]}